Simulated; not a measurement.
{"material": "amorphous Hf₀.₆La₀.₄O₁.₈ on Si", "family": "amorphous insulators on silicon, germanium and other cubic channels", "design": {"channel": "Si", "host": "Hf", "guest": "La", "share": 0.4, "nitrogen": 0}, "what": "one periodic stack of amorphous Hf₀.₆La₀.₄O₁.₈ and Si(001), with two interfaces", "formula": "Hf24La16O88Si88", "method": "A stack is periodic, with two abrupt interfaces on Si(001), and has no native oxide, interlayer, hydrogen or fixed charge. The insulator has just enough extra anions to take the electrons of the faces' cut bonds. The insulator was melted and quenched between the faces by the learned potential PET-MAD, with every mass set to 25 u, under restraints that keep the channel whole, its back bonds free of anions, the anions apart and the film unpolarised. Then r²SCAN relaxed it for up to about eight steps at one k-point, with the channel's inner planes held, and lined up the two sides by the potentials at their atoms. The insulator's edges are medians over 6 cells of the glass alone, which PET-MAD quenched and r²SCAN relaxed. They are from PBE0 with 1/ε∞ of exact exchange, in one snapshot of PET-MAD's zero-point and 300 K vibrations. The channel's edges are HSE06's at r²SCAN's lattice, with the valence edge raised as spin–orbit coupling raises r²SCAN's. The code is our DFT code, but for the channel's lattice and spin–orbit shift and the glass's ε∞, which are VASP's.", "check_against_measurements": {"summary": "This method failed its check, against internal photoemission from one group on 12 channels and photoemission from seven groups on silicon. Between channels, a change in the insulator's conduction edge over the channel's valence edge was 0.68 eV off (root mean square), where 0.5 was allowed and predicting no change gives 0.70. A change of insulator was 0.69 eV off for electrons, against 0.64, and 0.87 for holes, against 0.92. Without silica, both were about twice as far off as predicting no change. Against internal photoemission, the conduction edges of insulators other than silica lay 0.5 eV too low on silicon, on average, and 0.5 eV too high on germanium. Barriers for holes were 0.7 eV too high on average, and Al₂O₃'s and HfO₂'s on silicon 0.9 to 2.3 eV too high. Nine of the alloy channels weren't compared, SiGe among them. The channel's gap, which the barrier for electrons subtracts, is unchecked, as are the density, the permittivity and the bonds.", "properties": {}}, "caveats": ["The potential feels no long-range field, and it sets where the ions near the interface end up, and so the interface's dipole. Melting eight pairs again in r²SCAN moved their mean barriers by up to 0.7 eV, and the standard errors leave that out.", "A stack has a gap if r²SCAN gives it over 0.3 eV at its one k-point. The others are averaged in, and the mean is unsound if they are the majority.", "By our own rule, a cell is partly crystallised if its cations' strongest Bragg peak is over half a perfect crystal's. Glassy ones have 0.15 to 0.4 of it, and some lie between.", "The hybrid's gaps of these glasses can miss those of real films by about 2 eV either way. Silica's is 9.9 eV against a measured 8.9 (Afanas'ev and Stesmans, 2000)."], "against_photoemission": "This very pair wasn't compared. In the check's HfO₂ on Si, the insulator's conduction edge over the channel's valence edge is 0.65 eV below the median of 3 series of measurements (whose values span 0.1 eV), and the barrier for holes is 1.12 eV above the median of 6 series of measurements (whose values span 0.6 eV). In the check's Hf₀.₇Si₀.₃O₂ on Si, the insulator's conduction edge over the channel's valence edge is 0.37 eV below the median of 2 series of measurements (whose values span 0.5 eV), and the barrier for holes is 1.20 eV above the median of 2 series of measurements (whose values span 0.6 eV). In the check's Hf₀.₉Si₀.₁O₂ on Si, the insulator's conduction edge over the channel's valence edge is 0.25 eV below one group's measured value, and the barrier for holes is 0.63 eV above one group's measured value. This design may miss by another amount.", "this_stack": {"electron_barrier_ev": 1.753, "hole_barrier_ev": 2.963, "r2scan_gap_at_one_k_point_ev": 1.053}, "mean_of_all_stacks": {"electron_barrier_ev": 1.727, "hole_barrier_ev": 2.992, "percent_with_a_gap": 100.0}, "partly_crystallised": false, "strongest_bragg_peak_of_the_cations": 0.215, "mean_atom_of_the_channel_faces": {"bonds_to_insulator_anions": 2.0, "bonds_to_insulator_cations": 0.0, "bonds_along_the_face": 0.0, "share_with_under_four_bonds": 0.0}, "largest_force_left_ev_angstrom": 0.076, "quench_ps": 13.8, "structure_from_learned_potential": {"lattice_angstrom": [[10.88, 0.0, 0.0], [0.0, 10.88, 0.0], [0.0, 0.0, 30.995]], "sites_fractional": [["Si", 0.0435, 0.0076, 0.4434], ["Si", 0.2308, 0.2349, 0.4403], ["Si", 0.9787, 0.485, 0.4393], ["Si", 0.2771, 0.7597, 0.4409], ["Si", 0.4844, 0.9678, 0.4464], ["Si", 0.782, 0.2682, 0.4391], ["Si", 0.5447, 0.5213, 0.4435], ["Si", 0.7413, 0.7378, 0.4351], ["Si", 0.1247, 0.3755, 0.3964], ["Si", 0.3818, 0.1227, 0.401], ["Si", 0.1373, 0.8687, 0.3958], ["Si", 0.3877, 0.6183, 0.3991], ["Si", 0.6347, 0.3735, 0.3963], ["Si", 0.8862, 0.1147, 0.3998], ["Si", 0.6231, 0.8768, 0.396], ["Si", 0.8788, 0.6251, 0.3931], ["Si", 0.0004, 0.2485, 0.3524], ["Si", 0.2562, 0.0031, 0.3526], ["Si", 0.0039, 0.7526, 0.3514], ["Si", 0.2535, 0.5007, 0.3535], ["Si", 0.5012, 0.2492, 0.354], ["Si", 0.7521, 0.0016, 0.3533], ["Si", 0.5005, 0.7488, 0.3519], ["Si", 0.7514, 0.5005, 0.3503], ["Si", 0.125, 0.125, 0.3071], ["Si", 0.375, 0.375, 0.3071], ["Si", 0.125, 0.625, 0.3071], ["Si", 0.375, 0.875, 0.3071], ["Si", 0.625, 0.125, 0.3071], ["Si", 0.875, 0.375, 0.3071], ["Si", 0.625, 0.625, 0.3071], ["Si", 0.875, 0.875, 0.3071], ["Si", 0.0, 0.0, 0.2633], ["Si", 0.25, 0.25, 0.2633], ["Si", 0.0, 0.5, 0.2633], ["Si", 0.25, 0.75, 0.2633], ["Si", 0.5, 0.0, 0.2633], ["Si", 0.75, 0.25, 0.2633], ["Si", 0.5, 0.5, 0.2633], ["Si", 0.75, 0.75, 0.2633], ["Si", 0.125, 0.375, 0.2194], ["Si", 0.375, 0.125, 0.2194], ["Si", 0.125, 0.875, 0.2194], ["Si", 0.375, 0.625, 0.2194], ["Si", 0.625, 0.375, 0.2194], ["Si", 0.875, 0.125, 0.2194], ["Si", 0.625, 0.875, 0.2194], ["Si", 0.875, 0.625, 0.2194], ["Si", 0.0, 0.25, 0.1755], ["Si", 0.25, 0.0, 0.1755], ["Si", 0.0, 0.75, 0.1755], ["Si", 0.25, 0.5, 0.1755], ["Si", 0.5, 0.25, 0.1755], ["Si", 0.75, 0.0, 0.1755], ["Si", 0.5, 0.75, 0.1755], ["Si", 0.75, 0.5, 0.1755], ["Si", 0.125, 0.125, 0.1316], ["Si", 0.375, 0.375, 0.1316], ["Si", 0.125, 0.625, 0.1316], ["Si", 0.375, 0.875, 0.1316], ["Si", 0.625, 0.125, 0.1316], ["Si", 0.875, 0.375, 0.1316], ["Si", 0.625, 0.625, 0.1316], ["Si", 0.875, 0.875, 0.1316], ["Si", 0.9957, 0.003, 0.0878], ["Si", 0.2463, 0.2491, 0.0866], ["Si", 0.0045, 0.4955, 0.0859], ["Si", 0.2483, 0.7519, 0.088], ["Si", 0.4985, 0.0008, 0.0866], ["Si", 0.7529, 0.2442, 0.0867], ["Si", 0.5016, 0.4982, 0.0907], ["Si", 0.7568, 0.7449, 0.0894], ["Si", 0.1268, 0.3723, 0.0387], ["Si", 0.3626, 0.1175, 0.0419], ["Si", 0.1124, 0.8697, 0.0456], ["Si", 0.3866, 0.632, 0.0485], ["Si", 0.6141, 0.3632, 0.0475], ["Si", 0.8772, 0.1227, 0.0392], ["Si", 0.6354, 0.8739, 0.0478], ["Si", 0.8752, 0.6171, 0.0434], ["Si", 0.0229, 0.2228, 0.9925], ["Si", 0.218, 0.9984, 0.9995], ["Si", 0.9764, 0.7637, 0.9991], ["Si", 0.2844, 0.4938, 0.0061], ["Si", 0.4682, 0.2664, 0.0015], ["Si", 0.7669, 0.9706, 0.9986], ["Si", 0.5421, 0.7247, 0.0059], ["Si", 0.7279, 0.498, 0.0065], ["O", 0.804, 0.4657, 0.7472], ["O", 0.8388, 0.8393, 0.5737], ["O", 0.6068, 0.8781, 0.8779], ["O", 0.5023, 0.2137, 0.5286], ["O", 0.9514, 0.3369, 0.6244], ["O", 0.4343, 0.6489, 0.6192], ["Hf", 0.926, 0.0941, 0.833], ["O", 0.698, 0.0948, 0.7701], ["O", 0.2159, 0.3167, 0.9193], ["Hf", 0.1292, 0.9786, 0.5475], ["Hf", 0.1077, 0.6435, 0.8261], ["O", 0.9933, 0.102, 0.5583], ["Hf", 0.7372, 0.2809, 0.7699], ["O", 0.8059, 0.7966, 0.4794], ["O", 0.9979, 0.0634, 0.7744], ["O", 0.0209, 0.9487, 0.4923], ["La", 0.6728, 0.1878, 0.6385], ["O", 0.8434, 0.9137, 0.824], ["O", 0.3162, 0.8688, 0.6684], ["O", 0.7015, 0.0156, 0.9549], ["Hf", 0.492, 0.6984, 0.7772], ["O", 0.8196, 0.2386, 0.7118], ["O", 0.0847, 0.2046, 0.8446], ["Hf", 0.3139, 0.459, 0.7912], ["O", 0.7272, 0.4026, 0.6546], ["O", 0.922, 0.5563, 0.6536], ["O", 0.5339, 0.2555, 0.8776], ["O", 0.1208, 0.9808, 0.6155], ["O", 0.0747, 0.8756, 0.7012], ["La", 0.8699, 0.0134, 0.7153], ["O", 0.3767, 0.4088, 0.8498], ["O", 0.3881, 0.8291, 0.7512], ["O", 0.7814, 0.4225, 0.9662], ["O", 0.1342, 0.1237, 0.4546], ["O", 0.9935, 0.0296, 0.8916], ["Hf", 0.8861, 0.4085, 0.6945], ["O", 0.1718, 0.6745, 0.6485], ["O", 0.5243, 0.7866, 0.959], ["O", 0.6134, 0.6416, 0.7332], ["O", 0.6512, 0.0272, 0.577], ["O", 0.373, 0.8687, 0.4561], ["La", 0.4642, 0.9773, 0.9256], ["O", 0.7503, 0.3016, 0.5749], ["Hf", 0.8168, 0.4674, 0.6016], ["Hf", 0.0077, 0.1605, 0.6214], ["O", 0.7531, 0.109, 0.8616], ["O", 0.2971, 0.6485, 0.8048], ["O", 0.9462, 0.613, 0.5679], ["Hf", 0.181, 0.9996, 0.6764], ["O", 0.8788, 0.3776, 0.4526], ["La", 0.6512, 0.8548, 0.6254], ["O", 0.8577, 0.065, 0.638], ["Hf", 0.3653, 0.2334, 0.66], ["O", 0.6272, 0.9949, 0.6786], ["Hf", 0.3951, 0.1979, 0.8402], ["Hf", 0.6626, 0.9767, 0.8252], ["O", 0.3076, 0.2664, 0.7863], ["Hf", 0.5793, 0.4304, 0.8546], ["La", 0.8951, 0.8287, 0.8918], ["La", 0.5375, 0.4942, 0.6846], ["O", 0.2611, 0.5778, 0.9625], ["O", 0.2835, 0.0648, 0.5411], ["Hf", 0.216, 0.7416, 0.9184], ["O", 0.8718, 0.8667, 0.9833], ["Hf", 0.4732, 0.0395, 0.5537], ["O", 0.1963, 0.237, 0.6219], ["La", 0.8114, 0.6961, 0.7579], ["O", 0.065, 0.3988, 0.7081], ["Hf", 0.1154, 0.6274, 0.5306], ["La", 0.0915, 0.2532, 0.7651], ["La", 0.2154, 0.7199, 0.7265], ["La", 0.4943, 0.0132, 0.7352], ["Hf", 0.3174, 0.4594, 0.9116], ["O", 0.5207, 0.4653, 0.4914], ["O", 0.3434, 0.4137, 0.6612], ["O", 0.5838, 0.3615, 0.7947], ["O", 0.0409, 0.7014, 0.7697], ["O", 0.2712, 0.3072, 0.4827], ["O", 0.7261, 0.5194, 0.5427], ["O", 0.2617, 0.9134, 0.9583], ["O", 0.2191, 0.7006, 0.4841], ["O", 0.1372, 0.465, 0.7984], ["O", 0.0106, 0.5519, 0.4847], ["O", 0.8805, 0.265, 0.8055], ["Hf", 0.5684, 0.6978, 0.8981], ["O", 0.1168, 0.7948, 0.8693], ["O", 0.9775, 0.255, 0.9435], ["O", 0.0505, 0.1293, 0.6861], ["O", 0.9367, 0.63, 0.8509], ["O", 0.6469, 0.6312, 0.4539], ["O", 0.629, 0.6067, 0.9951], ["O", 0.4486, 0.157, 0.6101], ["O", 0.3083, 0.1102, 0.7047], ["O", 0.1617, 0.7917, 0.5651], ["O", 0.4344, 0.8865, 0.5881], ["O", 0.3944, 0.547, 0.7411], ["La", 0.1444, 0.459, 0.6389], ["O", 0.5465, 0.9919, 0.4935], ["Hf", 0.1293, 0.1597, 0.9027], ["O", 0.2092, 0.5078, 0.5624], ["La", 0.3197, 0.3095, 0.5515], ["O", 0.4868, 0.0582, 0.8167], ["O", 0.3025, 0.099, 0.8847], ["O", 0.824, 0.8026, 0.6905], ["O", 0.5131, 0.4152, 0.5762], ["O", 0.5224, 0.1916, 0.9612], ["Hf", 0.3041, 0.7767, 0.6143], ["Hf", 0.5536, 0.593, 0.5738], ["Hf", 0.6294, 0.3408, 0.5276], ["O", 0.1285, 0.1108, 0.9788], ["O", 0.6222, 0.7435, 0.546], ["O", 0.7307, 0.2211, 0.4863], ["O", 0.5641, 0.6199, 0.8347], ["O", 0.7444, 0.3968, 0.8771], ["O", 0.7469, 0.6685, 0.9104], ["O", 0.5265, 0.2609, 0.6913], ["Hf", 0.7953, 0.6991, 0.5343], ["O", 0.3801, 0.3865, 0.9848], ["O", 0.5008, 0.5212, 0.9104], ["La", 0.801, 0.0246, 0.5245], ["O", 0.0355, 0.7214, 0.9529], ["La", 0.8979, 0.5038, 0.9073], ["La", 0.9692, 0.7639, 0.6367], ["La", 0.7177, 0.2207, 0.9248], ["O", 0.3813, 0.7714, 0.8963], ["O", 0.6237, 0.8387, 0.7824], ["O", 0.6839, 0.612, 0.618], ["O", 0.1916, 0.5728, 0.886]]}, "structure_after_r2scan": {"lattice_angstrom": [[10.88, 0.0, 0.0], [0.0, 10.88, 0.0], [0.0, 0.0, 30.995]], "sites_fractional": [["Si", 0.0328, 0.0186, 0.4416], ["Si", 0.2276, 0.2391, 0.4368], ["Si", 0.9809, 0.4833, 0.4365], ["Si", 0.271, 0.7689, 0.4382], ["Si", 0.4805, 0.9743, 0.4429], ["Si", 0.7763, 0.2747, 0.4369], ["Si", 0.5313, 0.5315, 0.4421], ["Si", 0.7409, 0.7369, 0.4325], ["Si", 0.1225, 0.376, 0.3931], ["Si", 0.3789, 0.1258, 0.3992], ["Si", 0.129, 0.8761, 0.3953], ["Si", 0.3791, 0.6236, 0.3975], ["Si", 0.6258, 0.3788, 0.3967], ["Si", 0.879, 0.1202, 0.3983], ["Si", 0.623, 0.8796, 0.3954], ["Si", 0.8793, 0.6248, 0.3919], ["Si", 0.9981, 0.2481, 0.3508], ["Si", 0.2541, 0.0036, 0.3518], ["Si", 0.0036, 0.7531, 0.3506], ["Si", 0.2522, 0.5014, 0.3518], ["Si", 0.5003, 0.2502, 0.353], ["Si", 0.7509, 0.0019, 0.3521], ["Si", 0.5003, 0.7499, 0.3514], ["Si", 0.7496, 0.5, 0.3502], ["Si", 0.125, 0.125, 0.3071], ["Si", 0.375, 0.375, 0.3071], ["Si", 0.125, 0.625, 0.3071], ["Si", 0.375, 0.875, 0.3071], ["Si", 0.625, 0.125, 0.3071], ["Si", 0.875, 0.375, 0.3071], ["Si", 0.625, 0.625, 0.3071], ["Si", 0.875, 0.875, 0.3071], ["Si", 0.0, 0.0, 0.2633], ["Si", 0.25, 0.25, 0.2633], ["Si", 0.0, 0.5, 0.2633], ["Si", 0.25, 0.75, 0.2633], ["Si", 0.5, 0.0, 0.2633], ["Si", 0.75, 0.25, 0.2633], ["Si", 0.5, 0.5, 0.2633], ["Si", 0.75, 0.75, 0.2633], ["Si", 0.125, 0.375, 0.2194], ["Si", 0.375, 0.125, 0.2194], ["Si", 0.125, 0.875, 0.2194], ["Si", 0.375, 0.625, 0.2194], ["Si", 0.625, 0.375, 0.2194], ["Si", 0.875, 0.125, 0.2194], ["Si", 0.625, 0.875, 0.2194], ["Si", 0.875, 0.625, 0.2194], ["Si", 0.0, 0.25, 0.1755], ["Si", 0.25, 0.0, 0.1755], ["Si", 0.0, 0.75, 0.1755], ["Si", 0.25, 0.5, 0.1755], ["Si", 0.5, 0.25, 0.1755], ["Si", 0.75, 0.0, 0.1755], ["Si", 0.5, 0.75, 0.1755], ["Si", 0.75, 0.5, 0.1755], ["Si", 0.125, 0.125, 0.1316], ["Si", 0.375, 0.375, 0.1316], ["Si", 0.125, 0.625, 0.1316], ["Si", 0.375, 0.875, 0.1316], ["Si", 0.625, 0.125, 0.1316], ["Si", 0.875, 0.375, 0.1316], ["Si", 0.625, 0.625, 0.1316], ["Si", 0.875, 0.875, 0.1316], ["Si", 0.9947, 0.0045, 0.0875], ["Si", 0.2461, 0.2496, 0.0866], ["Si", 0.0019, 0.4983, 0.0857], ["Si", 0.2481, 0.7518, 0.0875], ["Si", 0.4985, 0.0014, 0.0862], ["Si", 0.7507, 0.247, 0.0858], ["Si", 0.4998, 0.4998, 0.0897], ["Si", 0.7541, 0.7481, 0.0885], ["Si", 0.1279, 0.3765, 0.0391], ["Si", 0.3612, 0.1171, 0.0413], ["Si", 0.1093, 0.8688, 0.045], ["Si", 0.386, 0.6343, 0.0463], ["Si", 0.6102, 0.3644, 0.0454], ["Si", 0.8791, 0.1287, 0.0381], ["Si", 0.6353, 0.879, 0.0455], ["Si", 0.8715, 0.6189, 0.0422], ["Si", 0.0294, 0.2303, 0.9917], ["Si", 0.2126, 0.9999, 0.9993], ["Si", 0.9701, 0.7673, 0.9976], ["Si", 0.2814, 0.4963, 0.0039], ["Si", 0.4602, 0.2676, 0.9992], ["Si", 0.7683, 0.981, 0.9968], ["Si", 0.5412, 0.7296, 0.0035], ["Si", 0.7229, 0.5013, 0.0046], ["O", 0.7908, 0.4913, 0.7425], ["O", 0.817, 0.8642, 0.5732], ["O", 0.5903, 0.9003, 0.8755], ["O", 0.4923, 0.2341, 0.5238], ["O", 0.9412, 0.3635, 0.6186], ["O", 0.4306, 0.6754, 0.614], ["Hf", 0.9127, 0.1117, 0.8285], ["O", 0.6852, 0.1183, 0.7664], ["O", 0.2464, 0.3131, 0.8983], ["Hf", 0.1227, 0.0007, 0.5435], ["Hf", 0.0948, 0.662, 0.8232], ["O", 0.9988, 0.137, 0.5539], ["Hf", 0.7283, 0.3026, 0.7653], ["O", 0.8095, 0.788, 0.4764], ["O", 0.9815, 0.0813, 0.7695], ["O", 0.0064, 0.9667, 0.4912], ["La", 0.654, 0.2124, 0.6348], ["O", 0.8248, 0.9334, 0.8215], ["O", 0.3036, 0.8899, 0.6635], ["O", 0.7099, 0.033, 0.9527], ["Hf", 0.4753, 0.7255, 0.7742], ["O", 0.8031, 0.2632, 0.7059], ["O", 0.0739, 0.2153, 0.841], ["Hf", 0.3, 0.481, 0.7863], ["O", 0.7127, 0.4303, 0.6486], ["O", 0.9087, 0.5793, 0.6487], ["O", 0.5176, 0.2852, 0.8751], ["O", 0.1123, 0.0066, 0.611], ["O", 0.0581, 0.8994, 0.696], ["La", 0.8545, 0.0376, 0.7094], ["O", 0.3751, 0.4448, 0.8429], ["O", 0.3723, 0.8557, 0.7469], ["O", 0.7745, 0.4275, 0.9629], ["O", 0.13, 0.1302, 0.452], ["O", 0.9804, 0.0454, 0.8877], ["Hf", 0.8704, 0.4346, 0.6898], ["O", 0.1577, 0.6981, 0.6453], ["O", 0.5173, 0.7947, 0.9572], ["O", 0.596, 0.669, 0.7299], ["O", 0.6294, 0.0481, 0.577], ["O", 0.3712, 0.8737, 0.4526], ["La", 0.4438, 0.9872, 0.9241], ["O", 0.7431, 0.3131, 0.5694], ["Hf", 0.8053, 0.4881, 0.5956], ["Hf", 0.0018, 0.1897, 0.6175], ["O", 0.7407, 0.1343, 0.8575], ["O", 0.2822, 0.6721, 0.8008], ["O", 0.9337, 0.6331, 0.5629], ["Hf", 0.1688, 0.0198, 0.6719], ["O", 0.8783, 0.3791, 0.4498], ["La", 0.6179, 0.8728, 0.6227], ["O", 0.8455, 0.096, 0.6277], ["Hf", 0.35, 0.2591, 0.6558], ["O", 0.6112, 0.0195, 0.6757], ["Hf", 0.3678, 0.2256, 0.8436], ["Hf", 0.6426, 0.0033, 0.8236], ["O", 0.2927, 0.2884, 0.7857], ["Hf", 0.5737, 0.4536, 0.849], ["La", 0.8827, 0.8479, 0.8894], ["La", 0.5222, 0.5181, 0.6812], ["O", 0.2498, 0.5762, 0.96], ["O", 0.2739, 0.0882, 0.5352], ["Hf", 0.2028, 0.7493, 0.9167], ["O", 0.8701, 0.8738, 0.9813], ["Hf", 0.4597, 0.0608, 0.5483], ["O", 0.185, 0.2677, 0.6168], ["La", 0.7946, 0.7209, 0.7576], ["O", 0.048, 0.4186, 0.704], ["Hf", 0.1032, 0.6439, 0.5271], ["La", 0.0795, 0.2724, 0.7611], ["La", 0.2001, 0.7452, 0.7235], ["La", 0.4788, 0.0433, 0.7342], ["Hf", 0.3169, 0.4754, 0.9065], ["O", 0.5025, 0.4912, 0.4924], ["O", 0.3296, 0.44, 0.6576], ["O", 0.5808, 0.3891, 0.7891], ["O", 0.0276, 0.7255, 0.7676], ["O", 0.2656, 0.3197, 0.4778], ["O", 0.7152, 0.5346, 0.5366], ["O", 0.2509, 0.9145, 0.9574], ["O", 0.2129, 0.7149, 0.482], ["O", 0.1235, 0.4864, 0.7948], ["O", 0.0253, 0.5425, 0.4816], ["O", 0.8736, 0.2843, 0.8], ["Hf", 0.5571, 0.7166, 0.8948], ["O", 0.1049, 0.8087, 0.8686], ["O", 0.9997, 0.2738, 0.942], ["O", 0.0381, 0.1515, 0.6813], ["O", 0.9233, 0.649, 0.8473], ["O", 0.6393, 0.6353, 0.4489], ["O", 0.6273, 0.6116, 0.9913], ["O", 0.4299, 0.1823, 0.6057], ["O", 0.2926, 0.1355, 0.7003], ["O", 0.1504, 0.8137, 0.5611], ["O", 0.4148, 0.9099, 0.5836], ["O", 0.3772, 0.5734, 0.7365], ["La", 0.131, 0.485, 0.6354], ["O", 0.534, 0.0087, 0.4903], ["Hf", 0.1197, 0.1666, 0.8989], ["O", 0.2036, 0.5338, 0.5605], ["La", 0.3099, 0.3322, 0.5468], ["O", 0.4724, 0.0925, 0.8165], ["O", 0.2879, 0.0913, 0.8825], ["O", 0.8109, 0.8253, 0.6902], ["O", 0.5105, 0.4297, 0.5748], ["O", 0.5083, 0.1939, 0.9574], ["Hf", 0.2898, 0.7951, 0.6098], ["Hf", 0.5372, 0.609, 0.5657], ["Hf", 0.6214, 0.3584, 0.5231], ["O", 0.1297, 0.1155, 0.9772], ["O", 0.598, 0.7604, 0.5371], ["O", 0.7233, 0.2326, 0.4844], ["O", 0.5579, 0.6449, 0.8305], ["O", 0.7367, 0.4157, 0.8731], ["O", 0.7366, 0.6894, 0.9071], ["O", 0.5102, 0.2883, 0.6873], ["Hf", 0.7757, 0.7225, 0.5344], ["O", 0.3718, 0.3862, 0.9812], ["O", 0.4951, 0.5396, 0.9065], ["La", 0.8009, 0.0684, 0.535], ["O", 0.025, 0.7235, 0.9505], ["La", 0.886, 0.5262, 0.9054], ["La", 0.95, 0.7854, 0.6341], ["La", 0.6988, 0.2393, 0.9213], ["O", 0.3692, 0.7786, 0.8945], ["O", 0.6019, 0.8682, 0.78], ["O", 0.681, 0.6424, 0.6066], ["O", 0.1816, 0.5832, 0.8828]]}, "definitions": "The barrier for holes is the channel's valence edge less the insulator's, and that for electrons is the insulator's conduction edge less the channel's. By our own rule, the glass's valence edge passes over one filled level for every 20 anions, which in oxides usually puts it 0.2 to 0.7 eV under the highest, and with nitrogen can put it further. Its conduction edge passes over up to as many empty levels that are spread over fewer than ten atoms.", "run_times": ["r²SCAN and HSE06 on the channel's crystal in our DFT code (8 atoms): 26 s on 16 vCPUs (Intel Xeon).", "melt, quench and vibrations of the glass with PET-MAD, 6 runs (98 atoms): 1,473 to 1,861 s each on 4 vCPUs (AMD EPYC).", "r²SCAN relaxation of the glass in our DFT code, 6 runs (98 atoms): 194 to 507 s each on 16 vCPUs (AMD EPYC, Intel Xeon).", "levels of the glass in our DFT code, once with HSE06 and twice with dielectric-dependent PBE0, 6 runs (98 atoms): 481 to 1,260 s each on 16 vCPUs (AMD EPYC, Intel Xeon).", "melt and quench of the insulator on the channel with PET-MAD, 10 runs (216 atoms): 485 to 1,063 s each on 16 vCPUs (AMD EPYC, Intel Xeon).", "r²SCAN relaxation of the stack in our DFT code, 10 runs (216 atoms): 216 to 613 s each on 16 vCPUs (Intel Xeon)."]}